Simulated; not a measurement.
{"material": "amorphous Hf₄₉Sc₃₅La₁₆ oxide", "nominal_atomic_percent": {"Hf": 17.85, "La": 5.83, "O": 63.57, "Sc": 12.75}, "how_its_cells_were_made": "The learned potential PET-MAD-S 1.6 cooled 6 melts of about 100 atoms (starting temperature 4200 to 4500 K) at 92 to 98 K/ps, with its pressure corrected to DFT's, to 45% of their starting temperature, and then to 300 K in a few ps. VASP, in r²SCAN+rVV10 without spin, then relaxed each glass's atoms and volume at 0 K. Springs kept the hot anions from pairing. So fast a quench leaves more disorder than a real glass has, and the composition may really crystallise or unmix.", "cell": "Number 1 of 6. One cell's values scatter about the glass's.", "atoms_in_the_cell": {"Hf": 18, "La": 6, "O": 63, "Sc": 12}, "structure": {"method": "A learned potential's quench, last relaxed in r²SCAN+rVV10 by our DFT code.", "cubic_cell_side_angstrom": 10.904, "positions_angstrom": {"Hf": [[5.09, 7.25, 1.06], [0.19, 2.51, 10.45], [6.74, 10.86, 0.64], [9.72, 4.23, 4.92], [9.41, 10.04, 8.9], [8.1, 1.52, 5.96], [1.94, 10.72, 7.2], [5.45, 2.82, 0.46], [7.99, 2.49, 8.98], [7.66, 5.37, 0.69], [3.14, 1.38, 9.68], [6.37, 2.72, 3.38], [5.35, 5.25, 9.17], [7.86, 6.99, 3.59], [4.21, 8.28, 4.73], [0.73, 1.31, 4.6], [2.0, 7.6, 2.18], [1.64, 5.81, 5.65]], "La": [[5.06, 0.38, 6.22], [0.75, 5.87, 9.7], [8.76, 5.82, 8.08], [3.53, 0.15, 2.17], [6.2, 8.53, 8.93], [5.68, 5.27, 5.74]], "O": [[3.18, 6.65, 0.68], [0.02, 3.17, 3.49], [8.31, 0.35, 1.8], [6.96, 1.4, 7.71], [9.9, 3.21, 1.01], [6.17, 7.52, 4.65], [1.66, 7.86, 9.33], [0.91, 10.3, 5.37], [6.62, 6.18, 7.79], [5.15, 4.97, 0.41], [8.6, 8.36, 7.98], [2.11, 7.61, 4.25], [9.1, 8.33, 4.72], [9.24, 6.26, 10.46], [9.06, 5.79, 2.23], [2.2, 5.43, 7.8], [4.11, 7.85, 2.75], [2.24, 9.32, 1.21], [1.52, 2.71, 8.87], [6.52, 6.35, 2.18], [1.38, 1.69, 6.53], [8.52, 3.39, 7.1], [4.64, 0.87, 10.89], [8.23, 8.46, 2.15], [1.54, 1.02, 0.03], [7.05, 3.59, 1.63], [0.04, 8.54, 2.76], [10.05, 3.85, 9.17], [9.67, 1.34, 9.32], [10.89, 4.6, 6.54], [5.8, 1.23, 2.18], [3.72, 6.65, 5.96], [7.84, 10.8, 4.7], [2.92, 10.37, 9.1], [4.83, 4.19, 7.55], [3.25, 9.27, 6.58], [7.65, 10.14, 9.93], [0.46, 10.29, 8.39], [7.0, 1.74, 10.57], [10.03, 2.16, 5.65], [10.29, 9.18, 10.59], [2.7, 4.04, 5.51], [4.05, 3.34, 9.85], [6.6, 6.79, 10.49], [5.05, 4.1, 3.79], [6.12, 9.37, 6.79], [0.86, 7.42, 6.56], [8.96, 10.82, 7.02], [0.08, 5.69, 4.23], [0.58, 6.58, 1.12], [7.19, 4.26, 9.72], [2.24, 5.05, 2.68], [3.55, 1.41, 7.66], [3.82, 2.9, 1.71], [8.15, 5.51, 5.05], [10.47, 0.51, 3.19], [4.36, 10.21, 4.22], [5.52, 9.19, 0.62], [4.36, 6.98, 9.02], [6.21, 2.15, 5.29], [2.52, 1.58, 3.78], [8.3, 2.84, 3.99], [1.27, 4.11, 0.31]], "Sc": [[9.36, 2.0, 2.44], [0.16, 4.8, 2.14], [9.83, 7.77, 1.08], [8.0, 9.28, 6.15], [9.07, 9.96, 3.2], [3.12, 4.63, 0.86], [2.96, 3.5, 7.45], [3.12, 3.51, 3.61], [1.4, 9.6, 10.26], [2.85, 7.52, 7.76], [0.33, 8.42, 4.84], [10.76, 2.8, 7.48]]}}, "density": {"method": "The volume that VASP's r²SCAN+rVV10 gave after the learned potential's quench.", "known_error": "It was 4% from the measured density (root mean square) in 45 oxide glasses and dense films.", "g_per_cm3": 7.16}, "thermal_conductivity": {"method": "Calculated by the harmonic theory of Allen and Feldman, in r²SCAN+rVV10 without spin, by our plane-wave PAW DFT code. That relaxed the cell's atoms again at its volume, to 0.003 eV/Å, and found its force constants by perturbation theory, at 500 eV and Γ. They were interpolated to 4×4×4 wavevectors, with the long-ranged forces of the Born charges. A mode's diffusivity sums its couplings to the others by the heat flux, and we gave that sum's delta function a Gaussian's standard deviation of 1.1 meV, which is four spacings of the lower half of the modes. The modes have Bose–Einstein statistics, and the structure is frozen at every temperature. Anharmonicity, the long free paths of sound waves, any electrons' heat and a film's interfaces are left out.", "known_error": "It usually reads low, and it failed its check on films. For about 55 bulk oxide glasses at room temperature, it gave a median 0.8 of the measured value, and 0.65 to 1.1 for eight in ten. About a quarter of those were measured as diffusivities, which we multiplied by our own heat capacities. For 19 oxide and nitride films the median was 0.8 too, but that range was 0.5 to 1.6, and it predicted the changes between one laboratory's films no better than assuming none. In–Zn and In–Ga–Zn oxides read 0.45 to 0.75, and no oxide of Hf or Zr could be checked. Other temperatures are nearly unchecked, and the cold values can be much lower still, as Si₃N₄'s was at 100 K.", "at_300_k_w_per_m_k": 0.795, "along_x_y_and_z_at_300_k_w_per_m_k": [0.801, 0.733, 0.852], "by_temperature_w_per_m_k": {"100 K": 0.396, "150 K": 0.549, "200 K": 0.662, "250 K": 0.74, "300 K": 0.795, "400 K": 0.862, "500 K": 0.898, "600 K": 0.919}}, "dielectric_response": {"method": "Perturbation theory in r²SCAN+rVV10 by our DFT code, on a shifted 2×2×2 mesh, with the ions' part from the harmonic modes at Γ. One soft mode can dominate that part in a cell.", "known_error": "These weren't themselves checked against measurements. In 356 oxide cells both constants were a median 2% above those of a method in VASP, whose static constant erred by about 25% against measured oxides. That one was 1.6 to 1.8 times too high for five of nine films with much La or Zr, and only 0.4 to 0.6 of the four highest measured constants, those of Nb₂O₅, SrTa₂O₆, LaLuO₃ and a bismuth borate.", "electronic_dielectric_constant": 4.3, "static_dielectric_constant": 19.2, "mean_born_charges_e": {"Hf": 4.85, "La": 4.27, "O": -2.5, "Sc": 3.7}}, "run_times": ["r²SCAN+rVV10 relaxation, perturbation theory with a field and Allen–Feldman sums in our DFT code (99 atoms): 773 s on 16 vCPUs (AMD EPYC)."]}